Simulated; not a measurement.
{"formula": "Ni5Si2", "space_group": "C2/c", "property": "plasma frequency and Fermi velocity", "method": {"name": "r²SCAN", "program": "The DFT code and BoltzTraP2 26.3.1", "known_error": "In our tests on 28 metals, its plasma frequencies missed the measured ones by 13% in the median and were mostly too high, most of all in the magnets Fe and FeSn, at 1.7 and 2.6 times the measured."}, "notes": ["BoltzTraP2 interpolated the bands from 9308 irreducible k-points. The sums over the Fermi surface are at 300 K, without spin–orbit coupling. The plasma frequency is Drude's, unscreened. All electrons are taken to have one mean free path λ, which isn't calculated. Correlations that make electrons heavier are left out."], "values": {"plasma_frequency_eV": 3.78, "rms_fermi_velocity_1e5_m_per_s": 3.52, "resistivity_times_mean_free_path_1e-16_ohm_m2": 13.2, "lowest_plasma_frequency_eV": 3.26, "highest_plasma_frequency_eV": 4.16, "resistivity_times_mean_free_path_along_best_axis_1e-16_ohm_m2": 10.4, "resistivity_times_mean_free_path_along_worst_axis_1e-16_ohm_m2": 18.0}, "structure": {"cell": {"a": 11.583, "b": 4.108, "c": 6.47, "beta": 97.43}, "sites": [["Ni", "4e", 0, 0.2098, 0.25], ["Ni", "8f", 0.1081, 0.3129, 0.9379], ["Ni", "8f", 0.212, 0.1745, 0.3139], ["Si", "8f", 0.0989, 0.196, 0.592]], "relaxed_in": "r²SCAN", "starting_structure": "a calculated one from the Alexandria database"}, "ground_state": {"method": "r²SCAN", "program": "dft", "energy_above_hull_meV_per_atom": 84, "magnetic_order": "none"}, "notes_on_the_results": {"notes": ["The plasma frequency is 4.16 eV along b, 3.85 at 10° from the normal to the ab plane and 3.26 at 10° from a, with a root mean square of 3.78. On their own k-mesh, these sums have 0.48 states per eV and atom at the Fermi level.", "The resistivity times λ is 10.4 × 10⁻¹⁶ Ω m² along b, 13.1 at 18° from the normal to the ab plane and 18.0 at 18° from a, with a harmonic mean of 13.2.", "The remaining notes are on the crystal's structure and ground state.", "Another structure of this formula, one built by analogy with a form of Ni₅Ge₂, in space group P6_3cm, lies 79 meV per atom below the crystal."]}, "run_times": {"this_property": ["r²SCAN single point with band energies, 25 runs (14 atoms, 300 k-points): from 12 s (bands at 153 k-points) to 59 s (bands at 667 k-points) on 16 vCPUs, summing to 11 min.", "BoltzTraP2, band interpolation and Boltzmann transport, 3 runs (14 atoms, 8 bands): from 4 s (153 irreducible k-points) to 8 s (1,031 irreducible k-points) on 4 vCPUs (Intel Xeon), summing to 18 s.", "BoltzTraP2, band interpolation and Boltzmann transport, 2 runs (14 atoms, 8 bands): 33 s (3,333 irreducible k-points) and 5.6 min (9,308 irreducible k-points) on 32 vCPUs (AMD EPYC).", "Together these used 6.4 vCPU-hours."]}}